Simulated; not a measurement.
{"formula": "LiZnBO3", "space_group": "P-1", "property": "relaxed structure and formation energy", "method": {"name": "r²SCAN", "program": "dft", "known_error": "On oxides and halides in our tests, it missed measured formation enthalpies by 0.07 eV per atom and volumes by 1% on average. Its competing phases and elements may have used any of our builds. Put on one zero, their energies agreed within 0.13 meV per atom in nine of ten, but about one magnetic run in fifty ended in another state."}, "notes": ["A learned potential took the relaxation's first steps, and DFT finished it. No distortion of lower symmetry was looked for, except any that an order of spins or orbitals brings, so the crystal may be unstable against one.", "The hull is built from a list of measured and predicted phases of these elements, in the same method. Most of those were relaxed by a learned potential and then loosely by DFT, which in a few left the potential's cell as it was.", "A label such as Li1 counts that element's sites, in the structure's order.", "The formation energy is relative to bcc Li, hcp Zn, α-rhombohedral B and O₂ molecules.", "The gap in r²SCAN is typically 20 to 30% too narrow, by our tests."], "structure": {"cell": {"a": 5.06, "b": 6.006, "c": 7.989, "alpha": 103.46, "beta": 89.96, "gamma": 90.47}, "sites": [["Li", "2i", 0.1733, 0.2723, 0.1029], ["Li", "2i", 0.1774, 0.9693, 0.7738], ["Zn", "2i", 0.322, 0.1551, 0.4204], ["Zn", "2i", 0.3426, 0.4618, 0.7829], ["B", "2i", 0.1737, 0.6641, 0.4133], ["B", "2i", 0.3341, 0.8368, 0.0759], ["O", "2i", 0.0983, 0.3253, 0.5988], ["O", "2i", 0.2007, 0.9965, 0.1973], ["O", "2i", 0.2004, 0.7343, 0.9273], ["O", "2i", 0.3, 0.8345, 0.5346], ["O", "2i", 0.3064, 0.4901, 0.3045], ["O", "2i", 0.4034, 0.2128, 0.9025]], "relaxed_in": "r²SCAN", "before_relaxation": {"source": "a calculated one from the Materials Cloud three-dimensional crystals database, as copied in the data set Massive Atomic Diversity", "space_group": "P-1", "cell": {"a": 5.067, "b": 5.987, "c": 7.977, "alpha": 103.2, "beta": 90.06, "gamma": 90.4}, "sites": [["Li", "2i", 0.1731, 0.2734, 0.102], ["Li", "2i", 0.1773, 0.9697, 0.7729], ["Zn", "2i", 0.3226, 0.1546, 0.42], ["Zn", "2i", 0.3431, 0.4625, 0.7821], ["B", "2i", 0.1736, 0.6641, 0.4135], ["B", "2i", 0.3346, 0.8367, 0.0761], ["O", "2i", 0.0991, 0.3256, 0.5979], ["O", "2i", 0.1994, 0.9961, 0.1975], ["O", "2i", 0.2001, 0.7338, 0.9272], ["O", "2i", 0.3001, 0.8349, 0.5351], ["O", "2i", 0.3055, 0.4898, 0.3035], ["O", "2i", 0.402, 0.212, 0.9021]]}}, "values": {"formation_energy_eV_per_atom": -2.254, "energy_above_hull_meV_per_atom": 0, "cohesive_energy_eV_per_atom": 5.21, "band_gap_eV": 4.22, "gap_is_direct": true, "least_direct_gap_eV": 4.22, "density_g_per_cm3": 3.69, "volume_Å3_per_atom": 9.84, "magnetic_order": "none", "dimensions_of_bonding": 3, "is_polar": false, "nearest_neighbours_Å": {"B–O": 1.37, "Li–O": 1.91, "Zn–O": 1.91}, "neighbours": {"Li1": "4 O at 1.91 to 1.98 Å [LiO₄, with angles of 97, 105, 116 and 120°]", "Li2": "4 O at 1.93 to 2.08 Å [LiO₄, with angles of 93 to 118°]", "Zn1": "5 O (3 at 1.91 to 1.94 and 2 at 2.32 to 2.40 Å) [distorted ZnO₅ trigonal bipyramid]", "Zn2": "4 O (1 at 1.91, 2 at 1.95 and 1 at 1.98 Å) [ZnO₄ tetrahedron, angles 103 to 114°]", "B1 and B2": "3 O at 1.37 to 1.39 Å", "O1": "1 B at 1.38 Å and 2 Zn at 1.92 and 1.95 Å", "O2, O3 and O6": "1 B at 1.38 Å, 1 Zn at 1.91 to 1.98 Å and 2 Li at 1.91 to 2.08 Å", "O4 and O5": "1 B at 1.37 to 1.39 Å, 2 Zn (1 at 1.94 to 1.95 and 1 at 2.32 to 2.40 Å) and 1 Li at 1.94 to 1.99 Å"}, "shortest_distances_of_other_pairs_Å": {"Li–Li": 2.62, "Li–Zn": 2.89, "Zn–Zn": 3.05}, "lowest_mixture_of_other_formulas": [{"formula": "LiBO2", "space_group": "I-42d", "share_of_atoms": 0.667, "formation_energy_eV_per_atom": -2.562, "structure_is_from": "the Materials Project"}, {"formula": "ZnO", "space_group": "P6_3mc", "share_of_atoms": 0.333, "formation_energy_eV_per_atom": -1.636, "structure_is_from": "the Materials Project"}], "energy_above_that_mixture_meV_per_atom": -1}, "notes_on_the_results": {"notes": ["Through its 4 O, Li1 shares edges with 1 Li and 1 Zn, and corners with 1 Li (Li–O–Li 93°), 3 Zn and 4 B. Through its 4 O, Li2 shares an edge with 1 Li, and corners with 1 Li (Li–O–Li 93°), 5 Zn and 4 B. Through its 5 O, Zn1 shares edges with 1 Li and 1 Zn, and corners with 3 Li, 2 Zn (Zn–O–Zn 104 to 108°) and 5 B. Through its 4 O, Zn2 shares corners with 5 Li, 2 Zn (Zn–O–Zn 104 to 108°) and 4 B. Through its 3 O, B1 shares corners with 2 Li and 6 Zn. Through its 3 O, B2 shares corners with 6 Li and 3 Zn.", "Another structure of this formula, one from the Materials Project in space group Cc, lies 11 meV per atom above the crystal.", "The relaxed crystal is itself among the listed phases, one from OQMD.", "No moments survive from a start with parallel spins.", "The band gap is direct, at Γ."]}, "run_times": {"relaxation_and_ground_state": ["The learned potential PET-MAD, first guess at the structure, which DFT may not use (24 atoms): 15 s on 4 vCPUs (AMD EPYC).", "r²SCAN single point, 2 runs (24 atoms): 10 s (48 k-points, spin-polarised) and 12 s (160 k-points) on 16 vCPUs (AMD EPYC).", "r²SCAN relaxation (24 atoms, 48 k-points, 5 steps): 11 s on 16 vCPUs (AMD EPYC).", "r²SCAN single point with band energies, 3 runs (24 atoms, 48 k-points): from 8 s (bands at 15 k-points) to 15 s (bands at 144 k-points) on 16 vCPUs (AMD EPYC), summing to 32 s.", "Together these used 18 vCPU-minutes."]}}